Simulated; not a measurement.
{"formula": "Cr4Rh4Pt5", "space_group": "I4/m", "property": "orbital make-up of the electronic states", "method": {"name": "r²SCAN, with Löwdin's projections of the states", "program": "our DFT code", "known_error": "In our tests on 61 crystals, our DFT code and VASP agreed within 0.05 eV on a centre and 1 point on a share nine times in ten, but another choice of orbitals often changes a share by 10 to 60% of itself, and typically moves a centre by 0.1 eV, or by 0.3 for an early metal's d and 0.7 for a metal's p."}, "notes": ["Our DFT code projects the states on free atoms' orbitals, made orthogonal by Löwdin's method, and our own script averages over energy, so counts and shares are approximate.", "A shell's centre is the mean energy of the middle 80% of its filled states, over all its element's atoms, and its marks are the means around their 10% and 90% points. Its count includes its share of the bonds, so a formally empty shell has one too.", "Energies are from the Fermi level, and states are counted down to −12 eV, or −17 for Cr 3d. A shell may have gaps between its marks, so its centre is a mean and needn't be a level. Weight in a distant band can pull a mark far out, and the centre too.", "Densities of states are of both spins, and are converged to about 5%, except beside narrow peaks and in dips. Those at the Fermi level are averaged over about 0.1 eV, so beside a steep edge they take in its tail.", "The rest of the states lies in shells that aren't named, such as most elements' outer s, or in no orbital, as between the atoms. Most metals' empty p shells aren't projected on, so their neighbours' counts and shares take in part of that weight.", "These states are calculated without spin–orbit coupling, which would split Pt 5d.", "The remaining notes are on the crystal's structure and ground state.", "r²SCAN puts the magnetic metals Cr, Fe and Co too low in energy beside many of their compounds, so one that has been made can seem unstable, most of all where that element is among its competing phases.", "r²SCAN can give a metal moments that are too large, or that the real one lacks, and can choose the wrong order."], "values": {"filled_shells": {"Cr 3d": {"electrons_per_atom": 4.9, "centre_eV": -2.1, "lower_mark_eV": -5.0, "upper_mark_eV": -0.5}, "Rh 4d": {"electrons_per_atom": 8.2, "centre_eV": -2.74, "lower_mark_eV": -5.1, "upper_mark_eV": -0.6}, "Pt 5d": {"electrons_per_atom": 8.9, "centre_eV": -3.88, "lower_mark_eV": -6.0, "upper_mark_eV": -1.3}}, "states_at_the_fermi_level_per_eV_per_atom": 0.95, "mean_states_per_eV_per_atom_in_ranges_from_the_fermi_level": {"−1.5 to 0 eV": 1.21, "−0.3 to 0 eV": 1.01, "0 to 0.3 eV": 0.89, "0 to 1.5 eV": 0.66}, "shares_at_the_fermi_level_percent": {"Rh 4d": 37, "Cr 3d": 29, "Pt 5d": 25, "the rest": 10}, "states_at_the_fermi_level_per_eV_per_atom_of_its_element": {"Cr 3d": 0.88, "Rh 4d": 1.12, "Pt 5d": 0.61}}, "structure": {"cell": {"a": 9.794, "c": 3.851}, "sites": [["Cr", "8h", 0.1521, 0.2323, 0], ["Rh", "8h", 0.0775, 0.6165, 0], ["Pt", "2a", 0, 0, 0], ["Pt", "8h", 0.3045, 0.4537, 0]], "relaxed_in": "r²SCAN", "starting_structure": "a calculated one from the Alexandria database"}, "ground_state": {"method": "r²SCAN", "program": "our DFT code", "energy_above_hull_meV_per_atom": 54, "magnetic_order": "antiferromagnetic"}, "notes_on_the_results": {"notes": ["Within 1.5 eV of the Fermi level the density of states, per eV and atom and averaged over about 0.1 eV, is highest (1.38) at −1.15 eV. Within 1.5 eV of the Fermi level it is lowest (0.36) at +1.15 eV."]}, "run_times": {"this_property": ["Our DFT code, r²SCAN single point with density of states (26 atoms, 144 k-points, 833-point k-mesh for the density of states, spin-polarised): 2.4 min on 16 vCPUs (Intel Xeon)."]}}